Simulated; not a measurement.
{"formula": "WPdPt14", "space_group": "P4/mmm", "property": "relaxed structure and formation energy", "method": {"name": "r²SCAN", "program": "dft", "known_error": "On alloys and other crystals with few anions or none in our tests, it missed measured formation enthalpies by 0.05 eV per atom and volumes by 1.5% on average. Its competing phases and elements may have used any of our builds. Put on one zero, their energies agreed within 0.13 meV per atom in nine of ten, but about one magnetic run in fifty ended in another state."}, "notes": ["A learned potential took the relaxation's first steps, and DFT finished it. No distortion of lower symmetry was looked for, except any that an order of spins or orbitals brings, so the crystal may be unstable against one.", "The values with spin–orbit coupling rest on a further run, with no atom moved. All the others leave it out.", "The hull is built from a list of measured and predicted phases of these elements, in the same method. Most of those were relaxed by a learned potential and then loosely by DFT, which in a few left the potential's cell as it was.", "In our tests the cohesive energies of 22 transition metals missed by 0.4 eV per atom on average, and a compound carries its elements' errors in proportion.", "The states at the Fermi level are averaged over about 0.1 eV.", "A label such as Pt1 counts that element's sites, in the structure's order.", "The formation energy is relative to bcc W, fcc Pd (ferromagnetic in r²SCAN, unlike the real metal; the moments lower that metal by about 10 meV per Pd atom) and fcc Pt.", "Our list of phases has no other structure of this formula, so none was compared."], "structure": {"cell": {"a": 5.578, "c": 7.842}, "sites": [["W", "1a", 0, 0, 0], ["Pd", "1c", 0.5, 0.5, 0], ["Pt", "1b", 0, 0, 0.5], ["Pt", "1d", 0.5, 0.5, 0.5], ["Pt", "2e", 0, 0.5, 0.5], ["Pt", "2f", 0, 0.5, 0], ["Pt", "8r", 0.2468, 0.2468, 0.2437]], "relaxed_in": "r²SCAN", "before_relaxation": {"source": "a calculated one from the Alexandria database", "space_group": "P4/mmm", "cell": {"a": 5.649, "c": 7.819}, "sites": [["W", "1a", 0, 0, 0], ["Pd", "1c", 0.5, 0.5, 0], ["Pt", "1b", 0, 0, 0.5], ["Pt", "1d", 0.5, 0.5, 0.5], ["Pt", "2e", 0, 0.5, 0.5], ["Pt", "2f", 0, 0.5, 0], ["Pt", "8r", 0.2469, 0.2469, 0.2443]]}}, "values": {"formation_energy_eV_per_atom": -0.105, "energy_above_hull_meV_per_atom": 20, "cohesive_energy_eV_per_atom": 5.83, "band_gap_eV": 0.0, "states_at_fermi_level_per_eV_per_atom": 1.25, "unenhanced_sommerfeld_coefficient_mJ_per_K2_per_mol_of_atoms": 2.94, "density_g_per_cm3": 20.56, "volume_Å3_per_atom": 15.25, "magnetic_order": "none", "formation_energy_with_spin_orbit_eV_per_atom": -0.097, "band_gap_with_spin_orbit_eV": 0.0, "states_at_fermi_level_with_spin_orbit_per_eV_per_atom": 1.11, "dimensions_of_bonding": 3, "is_polar": false, "nearest_neighbours_Å": {"W–Pt": 2.73, "Pt–Pt": 2.75, "Pd–Pt": 2.76}, "neighbours": {"W": "12 Pt (8 at 2.73 and 4 at 2.79 Å) [cuboctahedron]", "Pd": "12 Pt (8 at 2.76 and 4 at 2.79 Å) [cuboctahedron]", "Pt1, Pt2 and Pt3": "12 Pt at 2.79 to 2.83 Å [cuboctahedron]", "Pt4": "8 Pt at 2.75 Å, 2 W at 2.79 Å and 2 Pd at 2.79 Å [cuboctahedron]", "Pt5": "1 W at 2.73 Å, 10 Pt at 2.75 to 2.83 Å and 1 Pd at 2.76 Å [cuboctahedron]"}, "shortest_distances_of_other_pairs_Å": {"W–Pd": 3.94}, "lowest_mixture_of_other_formulas": [{"formula": "WPt8", "space_group": "I4/mmm", "share_of_atoms": 0.562, "formation_energy_eV_per_atom": -0.208, "structure_is_from": "OQMD"}, {"formula": "PdPt3", "space_group": "Cmmm", "share_of_atoms": 0.25, "formation_energy_eV_per_atom": -0.03, "structure_is_from": "Alexandria"}, {"formula": "Pt", "share_of_atoms": 0.188}], "energy_above_that_mixture_meV_per_atom": 20}, "notes_on_the_results": {"notes": ["No lower state came from starting with parallel or opposed spins."]}, "run_times": {"relaxation_and_ground_state": ["The learned potential PET-MAD, first guess at the structure, which DFT may not use (16 atoms): 12 s on 4 vCPUs (AMD EPYC).", "r²SCAN single point, 12 runs (16 atoms): from 24 s (150 k-points, light settings) to 68 s (150 k-points, spin-polarised, light settings) on 4 vCPUs (Intel Xeon), summing to 11 min.", "r²SCAN single point, 2 runs (16 atoms): 10 s (864 k-points) and 36 s (150 k-points, spin-polarised, light settings) on 16 vCPUs.", "r²SCAN relaxation (16 atoms, 150 k-points, 5 steps): 16 s on 16 vCPUs (Intel Xeon).", "r²SCAN single point with band energies (16 atoms, 245 k-points, bands at 100 k-points): 25 s on 16 vCPUs (Intel Xeon).", "r²SCAN single point with density of states (16 atoms, 72 k-points, 576-point k-mesh for the density of states): 13 s on 16 vCPUs (Intel Xeon).", "r²SCAN+SOC single point with density of states (16 atoms, 72 k-points, 576-point k-mesh for the density of states): 37 s on 16 vCPUs (Intel Xeon).", "Together these used 81 vCPU-minutes."]}}